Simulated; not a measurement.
{"material": "amorphous Zn₆₉Mg₁₇In₁₄ oxide", "family": "amorphous oxide semiconductors", "design": {"base": "Zn", "second": "In", "second_percent": 14, "third": "Mg", "third_percent": 17, "fourth": null, "fourth_percent": 0}, "nominal_atomic_percent": {"In": 6.76, "Mg": 8.21, "O": 51.69, "Zn": 33.33}, "method": "One cell of this glass, which learned potentials quenched from the melt and DFT then relaxed. One cell's values scatter about the glass's. Springs kept the hot anions from pairing. So fast a quench leaves more disorder than a real glass has, and the composition may really crystallise or unmix. VASP then calculated the cells in r²SCAN+rVV10 at one k-point, without spin. A cell counts as relaxed if no force is over 0.15 eV/Å. A learned potential proposes how the ions follow a strain or a field, and directions in which it slides are pinned. That can leave one cell's modulus a fifth too high. The moduli are Voigt's averages, an upper bound. Neighbours are counted within 1.32 times the cation's usual distance to its three nearest anions, and their means are over the cations. The mean bond length averages each kind of bond's median. The formation energy is from the elements' crystals and molecules, whose runs had their own cutoff and k-meshes, with no correction. The electrons' responses are plain r²SCAN's. The spectrum is of independent electrons on a finer mesh, with the empty bands raised by HSE06's shift. Tauc's line is fitted where α is 30,000 to 200,000 per cm, and no gap is given where it ends well below the cells' lowest transitions. The index is at 633 nm, from ε∞ in a finite field, with that spectrum's dispersion.", "check_against_measurements": {"summary": "Against measurements on dense films and bulk glasses of oxides and oxynitrides, this method's mean error, and its root-mean-square error in a change, were: density 1% low and 5% (45 cases); Young's modulus 18% low and 21% (29 cases); index 1% high and 3% (34 cases); dielectric constant κ 3% low and 37% (76 cases); Tauc gap 13% low and 23% (31 cases, and 1 with no value). Over amorphous materials of all sorts, they were 1% high and 2% for 50 bond lengths, and 1% high and 13% for 53 coordination numbers. No formation energy or thermal conductivity was compared.", "properties": {"density": {"bar": "met", "least_change_taken_as_resolved": "12%"}, "Young's modulus": {"bar": "missed, with an error in a change of 21% (23% among films), against a bar of 11% and 64% for predicting no change", "least_change_taken_as_resolved": "26%"}, "refractive index": {"bar": "missed, with an error in a change of 4.1% among films, against a bar of 3.5% and 19% for predicting no change", "least_change_taken_as_resolved": "7%"}, "dielectric constant κ": {"bar": "missed, with an error in a change of 37% (45% among films), against a bar of 15% and 90% for predicting no change", "least_change_taken_as_resolved": "57%"}, "mean bond length": {"bar": "missed, with an error in a change of 2.7% among films, against a bar of 2% and 22% for predicting no change", "least_change_taken_as_resolved": "4%"}, "mean coordination number": {"bar": "missed, with an error in a change of 13% (15% among films), against a bar of 10% and 69% for predicting no change", "least_change_taken_as_resolved": "17%"}}}, "atoms_in_the_cell": {"In": 6, "Mg": 8, "O": 50, "Zn": 33}, "density_g_per_cm3": 5.287, "youngs_modulus_gpa": 97.313, "mean_coordination": 4.277, "mean_bond_length_angstrom": 2.007, "formation_energy_ev_per_atom": -1.773, "bulk_modulus_gpa": 95.471, "shear_modulus_gpa": 36.58, "failures": [], "structure_from_the_learned_potential": {"cubic_cell_side_angstrom": 10.673, "positions_angstrom": {"In": [[4.818, 9.481, 5.869], [3.222, 0.2, 9.219], [8.003, 8.105, 3.008], [8.846, 5.114, 5.615], [10.539, 1.998, 5.966], [3.078, 0.25, 2.515]], "Mg": [[6.75, 10.593, 3.884], [7.001, 4.887, 2.965], [1.458, 4.748, 5.067], [8.708, 10.127, 5.964], [2.086, 3.341, 10.266], [9.716, 6.54, 0.089], [1.94, 5.824, 1.493], [6.591, 0.314, 8.078]], "O": [[7.061, 9.19, 1.166], [3.683, 10.166, 0.518], [8.648, 9.942, 3.876], [0.724, 3.714, 8.834], [10.522, 7.04, 9.057], [5.328, 7.567, 6.974], [8.508, 7.1, 4.839], [2.768, 5.459, 8.069], [3.324, 2.309, 9.021], [0.153, 5.709, 6.169], [8.786, 4.481, 3.53], [7.209, 1.889, 3.933], [10.086, 9.938, 10.235], [10.609, 2.111, 3.791], [1.026, 2.264, 0.736], [4.721, 10.189, 7.987], [6.211, 3.483, 1.801], [8.366, 3.551, 9.713], [1.608, 7.68, 0.702], [4.742, 7.484, 10.156], [6.7, 6.587, 2.117], [5.534, 4.533, 9.581], [9.02, 1.906, 1.244], [9.65, 7.341, 1.931], [7.813, 5.931, 7.29], [0.877, 8.12, 4.168], [0.083, 5.047, 0.746], [8.862, 3.173, 6.231], [5.22, 0.404, 2.648], [3.016, 8.321, 5.899], [6.547, 2.26, 7.642], [6.693, 10.625, 5.985], [3.088, 2.3, 2.957], [6.02, 8.622, 4.213], [1.771, 2.957, 5.958], [3.514, 7.123, 2.492], [4.866, 2.718, 5.121], [7.344, 9.263, 8.753], [7.933, 6.714, 9.98], [1.007, 10.346, 2.217], [3.254, 0.006, 4.731], [3.144, 5.652, 5.234], [9.599, 8.725, 7.003], [3.158, 4.765, 0.4], [9.247, 0.888, 7.474], [0.167, 10.664, 5.542], [6.159, 1.198, 10.123], [1.257, 4.9, 3.152], [1.596, 9.846, 8.557], [6.056, 5.598, 4.541]], "Zn": [[10.384, 10.192, 8.178], [0.616, 5.559, 8.154], [3.105, 1.922, 4.955], [5.345, 2.296, 3.152], [3.486, 8.21, 0.827], [5.706, 10.6, 0.839], [10.372, 0.122, 3.603], [10.322, 7.614, 5.595], [1.277, 2.977, 2.569], [6.51, 7.369, 0.393], [7.378, 2.401, 0.385], [1.709, 9.621, 5.488], [2.356, 3.496, 7.705], [5.578, 8.46, 8.668], [0.573, 8.418, 2.239], [10.117, 3.41, 10.603], [8.467, 2.586, 8.078], [4.621, 4.542, 5.096], [10.116, 5.438, 2.575], [10.572, 0.696, 0.79], [8.815, 2.513, 3.102], [6.71, 2.109, 5.763], [6.758, 6.98, 5.844], [2.605, 7.253, 4.205], [7.325, 5.109, 9.011], [5.272, 2.686, 8.985], [0.907, 8.494, 9.771], [3.992, 5.786, 9.504], [3.539, 6.735, 6.861], [8.263, 9.553, 10.415], [5.226, 7.083, 3.336], [4.883, 4.23, 0.796], [8.639, 7.567, 8.235]]}}, "structure_relaxed_by_dft": {"cubic_cell_side_angstrom": 10.645, "positions_angstrom": {"In": [[4.79, 9.469, 5.864], [3.204, 0.215, 9.194], [7.982, 8.08, 2.988], [8.796, 5.104, 5.582], [10.501, 2.006, 5.957], [3.069, 0.255, 2.51]], "Mg": [[6.732, 10.558, 3.874], [6.983, 4.854, 2.947], [1.466, 4.74, 5.058], [8.68, 10.101, 5.947], [2.059, 3.36, 10.232], [9.697, 6.507, 0.077], [1.954, 5.814, 1.503], [6.575, 0.326, 8.061]], "O": [[7.044, 9.161, 1.179], [3.66, 10.154, 0.517], [8.628, 9.911, 3.862], [0.693, 3.677, 8.792], [10.49, 7.016, 9.022], [5.31, 7.558, 6.965], [8.497, 7.085, 4.81], [2.732, 5.444, 8.051], [3.306, 2.318, 9.003], [0.144, 5.682, 6.139], [8.769, 4.46, 3.501], [7.204, 1.875, 3.915], [10.075, 9.893, 10.209], [10.593, 2.099, 3.785], [1.054, 2.245, 0.736], [4.704, 10.186, 7.963], [6.197, 3.459, 1.792], [8.33, 3.562, 9.703], [1.605, 7.643, 0.69], [4.719, 7.476, 10.129], [6.678, 6.554, 2.113], [5.504, 4.539, 9.552], [9.014, 1.891, 1.211], [9.624, 7.321, 1.909], [7.785, 5.922, 7.259], [0.874, 8.108, 4.153], [0.101, 5.022, 0.74], [8.818, 3.171, 6.21], [5.204, 0.38, 2.654], [2.993, 8.3, 5.905], [6.537, 2.269, 7.631], [6.677, 10.596, 5.971], [3.103, 2.305, 2.939], [6.005, 8.58, 4.228], [1.762, 2.951, 5.936], [3.502, 7.107, 2.487], [4.859, 2.684, 5.133], [7.33, 9.253, 8.735], [7.915, 6.705, 9.957], [1.016, 10.32, 2.212], [3.231, 10.643, 4.714], [3.156, 5.632, 5.214], [9.565, 8.701, 6.98], [3.149, 4.756, 0.402], [9.211, 0.896, 7.461], [0.152, 10.642, 5.548], [6.132, 1.186, 10.089], [1.264, 4.897, 3.151], [1.599, 9.819, 8.509], [6.076, 5.559, 4.543]], "Zn": [[10.353, 10.159, 8.146], [0.583, 5.526, 8.116], [3.09, 1.915, 4.944], [5.325, 2.283, 3.152], [3.471, 8.203, 0.83], [5.687, 10.57, 0.84], [10.358, 0.108, 3.603], [10.302, 7.593, 5.583], [1.277, 2.977, 2.561], [6.479, 7.336, 0.393], [7.349, 2.391, 0.381], [1.689, 9.597, 5.495], [2.347, 3.486, 7.678], [5.562, 8.456, 8.655], [0.578, 8.398, 2.221], [10.075, 3.377, 10.599], [8.455, 2.597, 8.071], [4.632, 4.513, 5.103], [10.101, 5.44, 2.573], [10.577, 0.679, 0.766], [8.806, 2.494, 3.075], [6.715, 2.103, 5.752], [6.74, 7.008, 5.812], [2.602, 7.243, 4.205], [7.292, 5.107, 8.975], [5.25, 2.693, 8.953], [0.926, 8.457, 9.72], [3.959, 5.789, 9.48], [3.537, 6.706, 6.847], [8.249, 9.525, 10.4], [5.208, 7.039, 3.34], [4.876, 4.226, 0.793], [8.605, 7.547, 8.21]]}}, "run_times": ["melt and quench on the learned potential PET-MAD-S 1.6 (with VASP's single points, to correct its pressure), 6 runs (97 to 102 atoms): 3,188 to 5,208 s each on 16 vCPUs (AMD EPYC).", "r²SCAN+rVV10 relaxation in VASP, 6 runs (97 to 102 atoms): 726 to 2,713 s each on 16 vCPUs (AMD EPYC, Intel Xeon).", "r²SCAN response to a field in VASP, 4 runs (97 to 102 atoms): 1,157 to 3,933 s each on 16 vCPUs (AMD EPYC, Intel Xeon).", "r²SCAN+rVV10 force constants in VASP, 4 runs (97 to 102 atoms): 1,664 to 3,235 s each on 16 vCPUs (AMD EPYC).", "r²SCAN+rVV10 elastic constants in VASP, 6 runs (97 to 102 atoms): 2,307 to 4,370 s each on 16 vCPUs (AMD EPYC, Intel Xeon).", "HSE06 levels in VASP, 4 runs (97 to 102 atoms): 282 to 364 s each on 16 vCPUs (AMD EPYC, Intel Xeon).", "r²SCAN optical spectrum in VASP, 4 runs (97 to 102 atoms): 1,253 to 2,538 s each on 16 vCPUs (AMD EPYC, Intel Xeon).", "r²SCAN response to a field in VASP (again, by damped steps, as the Born charges had missed their sum rule) (102 atoms): 3,817 s on 16 vCPUs (AMD EPYC)."]}